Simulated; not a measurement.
{"formula": "PtN2", "space_group": "Pa-3", "property": "phonon spectrum", "method": {"name": "harmonic phonons by finite displacements in r²SCAN", "program": "The DFT code for the forces and phonopy 4.13 for the interpolation, with our own scripts for the force constants and sums", "known_error": "In our tests of r²SCAN on insulators without moments, the highest optical frequency at Γ, without any longitudinal shift, was typically 1.3% from the measured one (91 crystals) and the entropy at 298 K 1.2% (62), with nine in ten within about 6 and 4%, but one soft polar mode was 30% too low."}, "notes": ["The force constants are from frozen waves at 5 distinct wavevectors, on a superlattice that is at least 13 Å across.", "The LO–TO splitting is from Born charges and ε∞ found by perturbation theory with r²SCAN.", "The sums over the modes are given whether or not the crystal survives to each temperature, and leave out anharmonicity and thermal expansion.", "An instability between the calculated wavevectors could be missed, as could a weak one to a uniform strain.", "The Debye temperature is that of a Debye spectrum with the same mean frequency, and can lie far from the usual one, which rests on the sound waves.", "The dispersion's lines are in the reciprocal axes of the conventional cell, and run from Γ up to the wave that doubles the primitive cell. A point with * is interpolated, which is least sure for the lowest branches, and can make a real mode imaginary. At ζ = 0 the longitudinal modes have their shift for that direction.", "The values leave out spin–orbit coupling.", "The remaining notes are on the crystal's structure and ground state.", "The gap in r²SCAN is typically 20 to 30% too narrow, by our tests."], "caution": "The crystal's structure or ground state is in some doubt; see the notes after the results.", "values": {"has_imaginary_modes": false, "highest_frequency_cm-1": 970, "optical_frequencies_at_gamma_cm-1": [179, 194, 194, 194, 202, 202, 236, 236, 236, 614, 614, 614, 623, 623, 625, 625, 625, 634, 645, 645, 645, 726, 726, 726, 733, 733, 745, 745, 745, 868, 900, 900, 900], "frequencies_at_zone_boundary_cm-1": {"X": [124, 124, 124, 124, 208, 208, 218, 218, 221, 221, 222, 222, 567, 567, 570, 570, 588, 588, 590, 590, 641, 641, 649, 649, 755, 755, 766, 766, 783, 783, 786, 786, 910, 910, 919, 919], "M": [171, 171, 171, 171, 189, 189, 189, 189, 242, 242, 242, 242, 528, 528, 528, 528, 573, 573, 573, 573, 630, 630, 630, 630, 801, 801, 801, 801, 817, 817, 817, 817, 942, 942, 942, 942], "R": [189, 189, 189, 189, 192, 192, 192, 192, 265, 265, 265, 265, 471, 471, 471, 471, 567, 567, 567, 567, 616, 616, 616, 616, 844, 844, 844, 844, 845, 845, 845, 845, 970, 970, 970, 970]}, "dispersion_cm-1": {"(ζ, 0, 0)": {"ζ = 0": [0, 0, 0, 179, 194, 194, 196, 202, 202, 236, 236, 236, 614, 614, 615, 623, 623, 625, 625, 633, 634, 645, 645, 654, 726, 726, 726, 733, 733, 745, 745, 745, 868, 900, 900, 900], "ζ = 1/4*": [58, 60, 126, 172, 180, 201, 203, 208, 211, 232, 232, 234, 593, 593, 595, 596, 609, 609, 614, 615, 634, 635, 639, 650, 742, 745, 745, 750, 759, 764, 768, 770, 889, 907, 911, 911], "ζ = 1/2": [124, 124, 124, 124, 208, 208, 218, 218, 221, 221, 222, 222, 567, 567, 570, 570, 588, 588, 590, 590, 641, 641, 649, 649, 755, 755, 766, 766, 783, 783, 786, 786, 910, 910, 919, 919]}, "(ζ, ζ, 0)": {"ζ = 0": [0, 0, 0, 179, 194, 194, 196, 202, 202, 236, 236, 236, 614, 614, 615, 623, 623, 625, 625, 633, 634, 645, 645, 654, 726, 726, 726, 733, 733, 745, 745, 745, 868, 900, 900, 900], "ζ = 1/4*": [85, 115, 154, 178, 188, 192, 197, 202, 224, 226, 236, 236, 574, 575, 580, 581, 596, 596, 601, 604, 627, 628, 636, 643, 761, 765, 767, 772, 777, 782, 786, 788, 908, 920, 920, 923], "ζ = 1/2": [171, 171, 171, 171, 189, 189, 189, 189, 242, 242, 242, 242, 528, 528, 528, 528, 573, 573, 573, 573, 630, 630, 630, 630, 801, 801, 801, 801, 817, 817, 817, 817, 942, 942, 942, 942]}, "(ζ, ζ, ζ)": {"ζ = 0": [0, 0, 0, 179, 194, 194, 196, 202, 202, 236, 236, 236, 614, 614, 615, 623, 623, 625, 625, 633, 634, 645, 645, 654, 726, 726, 726, 733, 733, 745, 745, 745, 868, 900, 900, 900], "ζ = 1/4": [127, 127, 176, 183, 194, 194, 197, 202, 202, 240, 240, 242, 546, 554, 554, 555, 594, 594, 605, 605, 617, 624, 624, 637, 785, 785, 787, 792, 792, 799, 804, 804, 926, 932, 932, 936], "ζ = 1/2": [189, 189, 189, 189, 192, 192, 192, 192, 265, 265, 265, 265, 471, 471, 471, 471, 567, 567, 567, 567, 616, 616, 616, 616, 844, 844, 844, 844, 845, 845, 845, 845, 970, 970, 970, 970]}}, "density_of_states": {"bin_width_cm-1": 50, "percent_of_modes": [0, 1, 3, 13, 14, 1, 0, 0, 0, 1, 4, 14, 14, 0, 1, 13, 9, 0, 9, 1]}, "mean_frequency_cm-1": 541, "mean_frequency_by_element_cm-1": {"Pt": 213, "N": 705}, "debye_temperature_of_the_mean_frequency_K": 1037, "widest_gap_cm-1": 206, "branch_groups": [{"branches": 12, "range_cm-1": [0, 265], "kinetic_energy_percent": {"Pt": 96}}, {"branches": 12, "range_cm-1": [471, 654], "kinetic_energy_percent": {"N": 97}}, {"branches": 8, "range_cm-1": [726, 845], "kinetic_energy_percent": {"N": 99}}, {"branches": 4, "range_cm-1": [868, 970], "kinetic_energy_percent": {"N": 100}}], "zero_point_energy_meV_per_atom": 100.5, "vibrational_free_energy_meV_per_atom": {"50 K": 100, "100 K": 100, "200 K": 95, "298 K": 85, "600 K": 26, "1000 K": -103}, "vibrational_entropy_J_per_K_mol_atoms": {"50 K": 0.4, "100 K": 2.4, "200 K": 7.3, "298 K": 12.2, "600 K": 25.0, "1000 K": 36.5}, "isochoric_heat_capacity_J_per_K_mol_atoms": {"50 K": 1.3, "100 K": 4.7, "200 K": 10.1, "298 K": 14.6, "600 K": 21.2, "1000 K": 23.5}, "isochoric_specific_heat_at_298_K_J_per_g_K": 0.197, "mean_on_site_force_constant_N_per_m": {"Pt": 632, "N": 430}, "rms_displacement_along_one_axis_at_298_K_Å": {"Pt": 0.037, "N": 0.05}, "rms_displacement_along_one_axis_at_0_K_Å": {"Pt": 0.022, "N": 0.043}}, "measured": ["Measured: highest zone-centre phonon 891 cm⁻¹ (Raman).", "Measured: highest zone-centre phonon 892 cm⁻¹ (Raman)."], "structure": {"cell": {"a": 4.82}, "sites": [["Pt", "4a", 0, 0, 0], ["N", "8c", 0.4151, 0.4151, 0.4151]], "relaxed_in": "r²SCAN", "starting_structure": "a calculated one from the Open Quantum Materials Database"}, "ground_state": {"method": "r²SCAN", "program": "dft", "energy_above_hull_meV_per_atom": 359, "magnetic_order": "none"}, "notes_on_the_results": {"notes": ["The optical frequencies at Γ are without the shift of the longitudinal modes, which takes none above the highest.", "The zone's boundary is listed only where a wave doubles the cell. The softest mode there has 89% of its kinetic energy on Pt and 11% on N, and moves the atoms mostly across the wavevector.", "The remaining notes are on the crystal's structure and ground state.", "Learned potentials relaxed some other structures of this formula and put them higher, and DFT didn't calculate them, so one may still be lower."]}, "run_times": {"this_property": ["r²SCAN single point (12 atoms, 256 k-points): 8 s on 4 vCPUs (AMD EPYC).", "r²SCAN single point, 22 runs: from 7 s (12 atoms, 256 k-points) to 47 s (48 atoms, 64 k-points) on 16 vCPUs (AMD EPYC), summing to 8.1 min.", "r²SCAN DFPT permittivity and Born charges with their ground state (12 atoms, 128 k-points, 432-point k-mesh for the density and further k-points of its own for the field's response): 38 s on 4 vCPUs (AMD EPYC).", "phonopy, phonon spectrum and thermal properties from given force constants (12 atoms): 2 s on 4 vCPUs (AMD EPYC).", "phonopy, phonon density of states from given force constants (12 atoms): 1 s on 4 vCPUs (AMD EPYC).", "phonopy, phonon dispersion from given force constants (12 atoms): 1 s on 4 vCPUs (AMD EPYC).", "Together these used 2.2 vCPU-hours."]}}